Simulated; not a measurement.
{"formula": "ZnCoO(PO4)", "space_group": "P-1", "property": "relaxed structure and formation energy", "method": {"name": "r²SCAN+U (U = 2.3 eV on Co)", "program": "dft", "known_error": "On oxides and halides with a U in our tests, it missed measured formation enthalpies by 0.03 eV per atom and volumes by 1% on average. Its competing phases and elements may have used any of our builds. Put on one zero, their energies agreed within 0.13 meV per atom in nine of ten, but about one magnetic run in fifty ended in another state."}, "notes": ["A learned potential took the relaxation's first steps, and DFT finished it. No distortion of lower symmetry was looked for, except any that an order of spins or orbitals brings, so the crystal may be unstable against one.", "The hull is built from a list of measured and predicted phases of these elements, in the same method. Most of those were relaxed by a learned potential and then loosely by DFT, which in a few left the potential's cell as it was.", "The energies of the metals with a U, and of O₂, F₂ and Cl₂, each have a shift that is fitted to measured formation enthalpies.", "A label such as Co1 counts that element's sites, in the structure's order.", "The formation energy is relative to hcp Zn, Co's fitted energy, black P (measured enthalpies usually start from red P or else from white P, which lies higher) and O₂'s fitted energy.", "Our list of phases has no other structure of this formula, so none was compared.", "The relaxed crystal is itself among the listed phases, one from the Materials Project.", "Its gap is called direct or indirect in the zone of the magnetic cell, which is twice as large as the crystal's primitive cell and folds its bands.", "In our tests on oxides, the gap in r²SCAN with a U missed measured ones by 0.5 eV on average, and was about as often too wide as too narrow.", "r²SCAN+U can choose the wrong magnetic order, or give one to a crystal that really has none."], "caution": "Some of these results are doubtful; see the notes after them.", "values": {"formation_energy_eV_per_atom": -1.89, "energy_above_hull_meV_per_atom": 66, "band_gap_eV": 1.35, "gap_is_direct": true, "least_direct_gap_eV": 1.35, "density_g_per_cm3": 4.51, "volume_Å3_per_atom": 10.84, "magnetic_order": "antiferromagnetic", "kind_of_order_is_decided_in_this_method": false, "net_moment_μB_per_formula_unit": 0.0, "dimensions_of_bonding": 3, "is_polar": false, "nearest_neighbours_Å": {"P–O": 1.52, "Co–O": 1.82, "Zn–O": 1.93}, "neighbours": {"Zn": "6 O at 1.93 to 2.41 Å", "Co1": "6 O (2 at 1.82, 2 at 2.10 and 2 at 2.13 Å, the nearest two 180° apart) [CoO₆ octahedron, uneven bonds, angles 81 to 99°]", "Co2": "6 O (2 at 1.84, 2 at 1.94 and 2 at 2.17 Å) [CoO₆ octahedron, uneven bonds, angles 82 to 98°]", "P": "4 O at 1.52 to 1.56 Å", "O1": "2 Co at 1.82 and 1.84 Å and 1 Zn at 1.93 Å", "O2": "1 P at 1.55 Å, 1 Co at 2.13 Å and 2 Zn at 2.21 and 2.41 Å", "O3, O4 and O5": "1 P at 1.52 to 1.56 Å, 1 Zn at 2.07 to 2.12 Å and 1 Co at 1.94 to 2.17 Å"}, "shortest_distances_of_other_pairs_Å": {"Zn–Co": 2.99, "Zn–Zn": 3.39, "Co–Co": 3.41}, "lowest_mixture_of_other_formulas": [{"formula": "ZnCoP2O7", "space_group": "P2_1/c", "share_of_atoms": 0.458, "formation_energy_eV_per_atom": -2.21, "structure_is_from": "the Materials Project"}, {"formula": "ZnCo2O4", "space_group": "Fd-3m", "share_of_atoms": 0.292, "formation_energy_eV_per_atom": -1.439, "structure_is_from": "the Materials Project"}, {"formula": "Zn2P2O7", "space_group": "Pbcm", "share_of_atoms": 0.229, "formation_energy_eV_per_atom": -2.282, "structure_is_from": "the Materials Project"}, {"formula": "O2", "share_of_atoms": 0.021}], "energy_above_that_mixture_meV_per_atom": 66}, "structure": {"cell": {"a": 5.28, "b": 5.418, "c": 6.813, "alpha": 106.87, "beta": 106.44, "gamma": 98.28}, "sites": [["Zn", "2i", 0.2584, 0.634, 0.2439], ["Co", "1a", 0, 0, 0], ["Co", "1b", 0, 0, 0.5], ["P", "2i", 0.3263, 0.6091, 0.7414], ["O", "2i", 0.0948, 0.9313, 0.2538], ["O", "2i", 0.1402, 0.6565, 0.8814], ["O", "2i", 0.2479, 0.7267, 0.5614], ["O", "2i", 0.312, 0.3057, 0.6467], ["O", "2i", 0.3697, 0.2874, 0.1165]], "relaxed_in": "r²SCAN+U (U = 2.3 eV on Co)", "before_relaxation": {"source": "a calculated one from the Alexandria database", "space_group": "P-1", "cell": {"a": 5.354, "b": 5.459, "c": 6.917, "alpha": 106.84, "beta": 106.56, "gamma": 97.69}, "sites": [["Zn", "2i", 0.2583, 0.6319, 0.2465], ["Co", "1a", 0, 0, 0], ["Co", "1b", 0, 0, 0.5], ["P", "2i", 0.3256, 0.6119, 0.7404], ["O", "2i", 0.0891, 0.9276, 0.2505], ["O", "2i", 0.1421, 0.6603, 0.8806], ["O", "2i", 0.2467, 0.7345, 0.5634], ["O", "2i", 0.3098, 0.3089, 0.642], ["O", "2i", 0.3713, 0.2887, 0.1212]]}}, "notes_on_the_results": {"notes": ["Through its 6 O, Zn shares edges with 1 Zn, 3 Co and 1 P, and corners with 1 Co and 3 P. Through its 6 O, Co1 shares edges with 4 Zn, and corners with 2 Co (Co–O–Co 137°) and 4 P. Through its 6 O, Co2 shares edges with 2 Zn, and corners with 2 Zn, 2 Co (Co–O–Co 137°) and 4 P. Through its 4 O, P shares an edge with 1 Zn, and corners with 3 Zn and 4 Co.", "The Zn₂P₂O₇ in the mixture lies 3 meV per atom below a measured form, which is in space group C2/c (COD 2310787).", "Occupations of the d shells' natural orbitals, out of 1 for each spin, with U = 2.3 eV on Co: Co1, majority 1.00 × 3, 0.99, 0.97 and minority 1.00, 0.36, 0.33, 0.13, 0.12; Co2, majority 1.00 × 3, 0.99, 0.58 and minority 0.99, 0.98, 0.30, 0.13, 0.12.", "The electrons with a U may settle in several states, and this is the lowest that a search found in this cell."]}, "run_times": {"relaxation_and_ground_state": ["The learned potential PET-OMat, first guess at the structure, which DFT may not use (16 atoms): 13 s on 4 vCPUs (Intel Xeon).", "r²SCAN+U single point, 27 runs (spin-polarised): from 8 s (16 atoms, 96 k-points, light settings) to 48 s (32 atoms, 144 k-points) on 16 vCPUs (AMD EPYC), summing to 7.5 min.", "r²SCAN+U single point (16 atoms, 72 k-points, light settings): 13 s on 4 vCPUs (AMD EPYC).", "r²SCAN+U search for the lowest filling of the orbitals, 2 runs (spin-polarised, light settings): 30 s (32 atoms, 8 k-points) and 77 s (16 atoms, 18 k-points) on 4 vCPUs (AMD EPYC).", "r²SCAN+U relaxation, 5 runs: from 8 s (16 atoms, 72 k-points, 2 steps) to 55 s (32 atoms, 72 k-points, spin-polarised, 7 steps) on 16 vCPUs (AMD EPYC), summing to 2.2 min.", "r²SCAN+U single point with band energies, 3 runs (32 atoms, 144 k-points, spin-polarised): from 40 s (bands at 15 k-points) to 70 s (bands at 131 k-points) on 16 vCPUs (AMD EPYC), summing to 2.7 min.", "Together these used 3.5 vCPU-hours."]}}